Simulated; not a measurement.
{"formula": "Pb(OH)I", "space_group": "Pnma", "property": "band gap", "method": {"name": "HSE06, without phonons or spin–orbit coupling, but for the values that name the coupling", "program": "dft", "known_error": "In our tests on ten halides of Tl or Pb, HSE06 without spin–orbit coupling missed the measured gap by 0.3 eV on average, either way."}, "notes": ["HSE06's band edges were sought on its k-mesh, at points where the ground state's bands lie at or near their edges, and where its own levels pointed to a narrower gap. So a place that symmetry doesn't fix is usually taken from those bands, and is only rough.", "The change that spin–orbit coupling makes to the gap is from HSE06 made self-consistent with it.", "In our tests on five halides of Tl or Pb, HSE06's gap with the coupling was 0.4 to 1.0 eV narrower than the measured one.", "Coordinates of k are in the reciprocal axes of the conventional cell."], "values": {"band_gap_eV": 3.68, "gap_type": "indirect", "valence_top_at": "Γ", "conduction_bottom_at": "near k = (0.33, 0, 0)", "least_direct_gap_eV": 3.77, "least_direct_gap_at": "near k = (0.27, 0, 0)", "band_gap_with_spin_orbit_eV": 3.07, "least_direct_gap_with_spin_orbit_eV": 3.19}, "structure": {"cell": {"a": 7.915, "b": 4.233, "c": 10.557}, "sites": [["Pb", "4c", 0.1803, 0.25, 0.0794], ["O", "4c", 0.3858, 0.25, 0.4656], ["H", "4c", 0.3146, 0.25, 0.3911], ["I", "4c", 0.4483, 0.25, 0.8189]], "relaxed_in": "r²SCAN", "starting_structure": "a measured one from the Crystallography Open Database"}, "ground_state": {"method": "r²SCAN", "program": "dft", "energy_above_hull_meV_per_atom": 0, "band_gap_eV": 3.24, "band_gap_with_spin_orbit_eV": 2.63, "magnetic_order": "none"}, "notes_on_the_results": {"notes": ["At their nearest, the two edges' k-points lie 0.26 Å⁻¹ apart."]}, "run_times": {"this_property": ["HSE06 single point with band energies, 2 runs (16 atoms): 22 s (18 k-points, bands at 2 k-points) and 25 s (20 k-points, bands at 10 k-points) on 16 vCPUs.", "HSE06+SOC single point with band energies (16 atoms, 18 k-points, bands at 2 k-points): 1.7 min on 32 vCPUs (AMD EPYC).", "Together these used 66 vCPU-minutes."]}}